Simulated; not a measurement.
{"material": "amorphous La₅₃Hf₂₃Zr₁₇Si₇ oxide", "family": "amorphous high-κ oxides", "design": {"base": "La", "second": "Hf", "second_percent": 23, "third": "Si", "third_percent": 7, "fourth": "Zr", "fourth_percent": 17, "nitrogen": 0}, "nominal_atomic_percent": {"Hf": 8.41, "La": 19.38, "O": 63.44, "Si": 2.56, "Zr": 6.22}, "method": "One cell of this glass, which learned potentials quenched from the melt and DFT then relaxed. One cell's values scatter about the glass's. Springs kept the hot anions from pairing. So fast a quench leaves more disorder than a real glass has, and the composition may really crystallise or unmix. VASP then calculated the cells in r²SCAN+rVV10 at one k-point, without spin. A learned potential proposes how the ions follow a strain or a field, and directions in which it slides are pinned. That can leave one cell's modulus a fifth too high. The moduli are Voigt's averages, an upper bound. Neighbours are counted within 1.32 times the cation's usual distance to its three nearest anions, and their means are over the cations. The mean bond length averages each kind of bond's median. The formation energy is from the elements' crystals and molecules, with no correction. The electrons' responses are plain r²SCAN's. The spectrum is of independent electrons on a finer mesh, with the empty bands raised by HSE06's shift. Tauc's line is fitted where α is 30,000 to 200,000 per cm, and no gap is given where it ends well below the cells' lowest transitions. The index is at 633 nm, from ε∞ in a finite field, with that spectrum's dispersion.", "check_against_measurements": {"summary": "Against measurements on dense films and bulk glasses of oxides and oxynitrides, this method's mean error, and its root-mean-square error in a change, were: density 1% low and 5% (45 cases); Young's modulus 18% low and 21% (29 cases); index 1% high and 3% (34 cases); dielectric constant κ 3% low and 37% (76 cases); Tauc gap 13% low and 23% (31 cases, and 1 with no value). Over amorphous materials of all sorts, they were 1% high and 2% for 50 bond lengths, and 1% high and 13% for 53 coordination numbers. No formation energy or thermal conductivity was compared.", "properties": {"density": {"bar": "met", "least_change_taken_as_resolved": "12%"}, "Young's modulus": {"bar": "missed, with an error in a change of 21% (23% among films), against a bar of 11% and 64% for predicting no change", "least_change_taken_as_resolved": "26%"}, "refractive index": {"bar": "missed, with an error in a change of 4.1% among films, against a bar of 3.5% and 19% for predicting no change", "least_change_taken_as_resolved": "7%"}, "dielectric constant κ": {"bar": "missed, with an error in a change of 37% (45% among films), against a bar of 15% and 90% for predicting no change", "least_change_taken_as_resolved": "57%"}, "Tauc gap": {"bar": "missed, with an error in a change of 23%, against a bar of 9% and 39% for predicting no change", "least_change_taken_as_resolved": "26%"}, "mean bond length": {"bar": "missed, with an error in a change of 2.7% among films, against a bar of 2% and 22% for predicting no change", "least_change_taken_as_resolved": "4%"}, "mean coordination number": {"bar": "missed, with an error in a change of 13% (15% among films), against a bar of 10% and 69% for predicting no change", "least_change_taken_as_resolved": "17%"}}}, "known_limit": "In the comparison with measurements, five of nine films with much La or Zr had a calculated κ of 1.6 to 1.8 times the measured one, though two of LaLuO₃ had a third too little. So a rise in κ that comes from adding either may not be real.", "atoms_in_the_cell": {"Hf": 9, "La": 20, "O": 66, "Si": 2, "Zr": 7}, "density_g_per_cm3": 6.593, "youngs_modulus_gpa": 100.935, "mean_coordination": 6.474, "mean_bond_length_angstrom": 2.321, "formation_energy_ev_per_atom": -3.714, "bulk_modulus_gpa": 94.64, "shear_modulus_gpa": 38.168, "failures": [], "structure_from_the_learned_potential": {"cubic_cell_side_angstrom": 11.578, "positions_angstrom": {"Hf": [[6.972, 7.796, 8.235], [3.361, 4.129, 10.528], [8.224, 9.251, 11.439], [7.334, 9.668, 5.671], [0.667, 3.515, 0.735], [10.644, 3.548, 5.912], [4.212, 10.286, 3.38], [1.6, 9.967, 1.294], [3.343, 7.597, 9.013]], "La": [[10.508, 0.438, 0.279], [9.32, 6.667, 5.556], [6.81, 0.695, 1.853], [4.882, 9.706, 11.37], [6.452, 6.056, 10.925], [2.323, 11.262, 9.547], [1.217, 8.921, 6.174], [7.709, 1.606, 5.753], [6.072, 1.514, 9.935], [4.332, 7.462, 5.517], [0.858, 0.831, 3.893], [10.387, 6.367, 2.26], [11.541, 8.697, 10.101], [4.921, 4.16, 7.461], [4.452, 11.038, 6.99], [2.456, 6.745, 0.925], [1.733, 5.031, 4.432], [6.858, 7.766, 2.737], [10.819, 0.234, 7.327], [0.506, 4.982, 8.8]], "O": [[3.062, 9.279, 7.871], [8.153, 7.893, 9.884], [6.584, 8.083, 0.468], [0.334, 1.801, 5.982], [1.296, 7.125, 8.734], [0.722, 1.625, 1.49], [3.632, 5.918, 3.045], [8.998, 9.027, 1.742], [5.207, 3.696, 3.139], [9.754, 10.203, 10.569], [7.856, 2.722, 3.177], [0.364, 10.045, 8.238], [5.01, 1.521, 0.636], [5.836, 8.834, 6.929], [7.116, 10.881, 11.338], [0.655, 10.657, 11.173], [7.073, 5.851, 7.776], [8.444, 8.553, 7.0], [11.371, 10.633, 5.216], [10.899, 8.045, 4.191], [6.095, 6.132, 4.762], [5.401, 7.991, 9.541], [8.672, 11.03, 4.823], [8.386, 8.52, 4.33], [0.805, 5.086, 2.031], [10.131, 3.384, 1.83], [8.405, 5.882, 3.442], [2.643, 8.721, 10.682], [3.904, 1.669, 7.924], [5.776, 9.201, 4.365], [8.86, 5.685, 0.621], [4.12, 6.397, 7.564], [10.908, 5.106, 4.598], [2.874, 1.038, 5.56], [4.745, 11.199, 9.492], [0.865, 4.102, 6.678], [1.414, 4.97, 11.021], [3.305, 3.677, 5.75], [6.911, 2.698, 7.934], [10.187, 2.3, 4.28], [0.59, 8.119, 0.934], [6.72, 11.377, 6.667], [8.357, 4.204, 5.673], [10.848, 3.224, 10.872], [2.633, 3.93, 8.646], [11.514, 10.566, 2.367], [2.742, 2.501, 3.065], [10.097, 5.084, 7.42], [5.919, 3.034, 5.418], [3.227, 9.686, 5.091], [3.232, 8.899, 2.018], [2.595, 11.378, 2.682], [5.645, 10.265, 1.96], [2.996, 11.237, 0.257], [5.244, 3.796, 9.957], [1.002, 1.248, 8.445], [8.23, 4.479, 9.869], [9.344, 0.826, 2.27], [3.808, 6.139, 10.559], [7.929, 2.135, 0.048], [2.035, 6.97, 5.401], [2.297, 2.496, 11.291], [5.146, 0.55, 3.872], [5.928, 5.661, 1.682], [3.71, 4.314, 1.014], [9.527, 2.395, 7.266]], "Si": [[4.6, 4.886, 2.227], [9.413, 2.342, 2.875]], "Zr": [[10.028, 9.781, 3.692], [9.029, 3.787, 11.558], [3.114, 1.435, 1.258], [6.99, 4.509, 4.122], [8.308, 4.151, 7.922], [2.128, 2.348, 7.089], [4.18, 2.281, 4.481]]}}, "structure_relaxed_by_dft": {"cubic_cell_side_angstrom": 11.561, "positions_angstrom": {"Hf": [[6.951, 7.775, 8.241], [3.361, 4.144, 10.506], [8.194, 9.222, 11.427], [7.314, 9.662, 5.698], [0.672, 3.509, 0.725], [10.631, 3.573, 5.893], [4.198, 10.254, 3.358], [1.581, 9.954, 1.274], [3.317, 7.583, 9.003]], "La": [[10.455, 0.423, 0.308], [9.274, 6.668, 5.551], [6.782, 0.681, 1.825], [4.864, 9.688, 11.341], [6.436, 6.021, 10.901], [2.288, 11.267, 9.529], [1.199, 8.886, 6.144], [7.714, 1.611, 5.762], [6.049, 1.488, 9.872], [4.327, 7.453, 5.519], [0.878, 0.835, 3.87], [10.39, 6.401, 2.268], [11.503, 8.687, 10.06], [4.935, 4.149, 7.447], [4.425, 11.014, 6.969], [2.447, 6.735, 0.932], [1.738, 5.007, 4.411], [6.832, 7.783, 2.735], [10.818, 0.256, 7.224], [0.482, 4.961, 8.814]], "O": [[3.052, 9.236, 7.832], [8.158, 7.867, 9.873], [6.573, 8.055, 0.462], [0.376, 1.871, 5.922], [1.273, 7.108, 8.711], [0.753, 1.603, 1.455], [3.651, 5.94, 3.042], [8.972, 9.024, 1.752], [5.195, 3.693, 3.147], [9.729, 10.182, 10.572], [7.826, 2.702, 3.15], [0.336, 10.037, 8.21], [4.999, 1.504, 0.601], [5.829, 8.832, 6.942], [7.077, 10.846, 11.291], [0.636, 10.653, 11.15], [7.053, 5.821, 7.815], [8.424, 8.519, 7.005], [11.383, 10.638, 5.182], [10.863, 8.067, 4.222], [6.093, 6.111, 4.803], [5.386, 7.992, 9.543], [8.707, 11.027, 4.929], [8.351, 8.549, 4.329], [0.808, 5.071, 2.029], [10.141, 3.264, 1.809], [8.384, 5.9, 3.442], [2.609, 8.721, 10.652], [3.941, 1.718, 7.921], [5.753, 9.205, 4.386], [8.904, 5.64, 0.645], [4.142, 6.388, 7.58], [10.9, 5.107, 4.57], [2.891, 1.038, 5.569], [4.709, 11.168, 9.453], [0.863, 4.13, 6.681], [1.427, 4.978, 11.009], [3.307, 3.693, 5.723], [6.937, 2.675, 7.921], [10.134, 2.275, 4.306], [0.561, 8.103, 0.929], [6.671, 11.377, 6.664], [8.352, 4.203, 5.669], [10.847, 3.261, 10.826], [2.634, 3.944, 8.629], [11.496, 10.549, 2.355], [2.725, 2.506, 3.066], [10.072, 5.116, 7.413], [5.917, 3.014, 5.407], [3.197, 9.668, 5.055], [3.23, 8.885, 1.99], [2.594, 11.356, 2.656], [5.673, 10.185, 1.976], [2.977, 11.226, 0.245], [5.244, 3.809, 9.94], [1.008, 1.279, 8.402], [8.181, 4.44, 9.892], [9.307, 0.738, 2.341], [3.816, 6.153, 10.57], [7.992, 2.031, 0.031], [2.042, 6.95, 5.373], [2.307, 2.507, 11.252], [5.119, 0.55, 3.806], [5.954, 5.631, 1.691], [3.702, 4.316, 1.016], [9.545, 2.41, 7.275]], "Si": [[4.604, 4.885, 2.227], [9.383, 2.284, 2.887]], "Zr": [[9.993, 9.803, 3.702], [9.026, 3.743, 11.552], [3.099, 1.44, 1.249], [6.992, 4.51, 4.106], [8.309, 4.146, 7.943], [2.141, 2.388, 7.08], [4.188, 2.276, 4.473]]}}, "run_times": ["melt and quench on the learned potential PET-MAD-S 1.6, 6 runs (101 to 104 atoms): 4,981 to 7,476 s each on 4 vCPUs (Intel Xeon).", "r²SCAN+rVV10 relaxation in VASP, 6 runs (101 to 104 atoms): 451 to 1,642 s each on 16 vCPUs (AMD EPYC, Intel Xeon).", "r²SCAN response to a field in VASP, 4 runs (101 to 104 atoms): 3,038 to 4,367 s each on 16 vCPUs (AMD EPYC).", "r²SCAN+rVV10 force constants in VASP, 4 runs (101 to 104 atoms): 578 to 1,172 s each on 16 vCPUs (AMD EPYC, Intel Xeon).", "r²SCAN+rVV10 elastic constants in VASP, 6 runs (101 to 104 atoms): 1,343 to 3,008 s each on 16 vCPUs (AMD EPYC, Intel Xeon).", "HSE06 levels in VASP, 4 runs (101 to 104 atoms): 371 to 621 s each on 16 vCPUs (AMD EPYC, Intel Xeon).", "r²SCAN optical spectrum in VASP, 4 runs (101 to 104 atoms): 889 to 2,045 s each on 16 vCPUs (AMD EPYC, Intel Xeon)."]}